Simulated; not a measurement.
{"formula": "Ta3FeRu2", "space_group": "Cmmm", "property": "Bader charges", "method": {"name": "r²SCAN, with Bader's analysis of the density", "program": "our DFT code", "known_error": "In our tests on over 100 crystals, our DFT code's and VASP's mean charges of an element differed by 0.01 e in the median, and by about 0.3 e at most, in perchlorates, where our DFT code's match a calculation with all the electrons."}, "notes": ["Sites are numbered by element in the order of the structure's list, and are given only where an element's atoms differ by 0.05 e or more.", "A Bader charge is not an oxidation state: in a salt it's usually smaller, and in an alloy it also counts how the atoms share the space.", "Our own script averages the atoms' charges, and gives any maximum of the density on a bond between two like atoms of a non-metal or metalloid to those atoms.", "Electrons between the atoms, as in an electride, count as an atom's unless the density has a maximum there.", "The values leave out spin–orbit coupling.", "The remaining notes are on the crystal's structure and ground state.", "r²SCAN puts the magnetic metals Cr, Fe and Co too low in energy beside many of their compounds, so one that has been made can seem unstable, most of all where that element is among its competing phases.", "r²SCAN can give a metal moments that are too large, or that the real one lacks, and can choose the wrong order."], "caution": "The crystal's structure or ground state is in some doubt; see the notes after the results.", "values": {"mean_charges_e": {"Ta": 1.06, "Fe": -0.55, "Ru": -1.31}, "charges_of_unlike_sites_e": {"Ta1": 0.97, "Ta2": 1.1}, "mean_basin_volumes_Å3": {"Ta": 14.0, "Fe": 13.4, "Ru": 18.3}}, "structure": {"cell": {"a": 4.45, "b": 13.373, "c": 3.097}, "sites": [["Ta", "2a", 0, 0, 0], ["Ta", "4i", 0, 0.3394, 0], ["Fe", "2c", 0.5, 0, 0.5], ["Ru", "4j", 0, 0.1694, 0.5]], "relaxed_in": "r²SCAN", "starting_structure": "a calculated one, made by putting other elements into a structure from the Materials Project or the Crystallography Open Database and relaxing it with the learned potential PET-OMat"}, "ground_state": {"method": "r²SCAN", "program": "our DFT code", "energy_above_hull_meV_per_atom": 20, "magnetic_order": "ferromagnetic", "kind_of_order_is_decided_in_this_method": false}, "notes_on_the_results": {"notes": ["The remaining notes are on the crystal's structure and ground state.", "The magnetic order is undecided, since the lowest states are too close to rank with confidence."]}, "run_times": {"this_property": ["Our DFT code, r²SCAN single point with Bader charges (6 atoms, 1,080 k-points, spin-polarised): 34 s on 16 vCPUs (AMD EPYC)."]}}